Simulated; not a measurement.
{"formula": "AgCoInF6", "space_group": "P-31c", "property": "lattice thermal conductivity", "of": {"temperature_K": 300}, "method": {"name": "the phonons' Boltzmann equation with three-phonon, four-phonon and isotope scattering but none by spins, and wave-like tunnelling between branches, on forces from r²SCAN+U", "program": "The DFT code, phono3py 4.13 and FourPhonon 1.3, with our own scripts for the force constants", "known_error": "In our test of r²SCAN near 300 K on 7 crystals with such strongly damped phonons, it was typically a factor of 1.4 from the measured value, and mostly too low. None of those was a metal or a magnet, or held hydrogen."}, "notes": ["The crystal is taken as perfectly ordered, and any mixing of its elements on one kind of site, as in a solid solution, would usually lower the conductivity, and greatly if their masses differ widely.", "The conductivity is a mean over directions, for the perfect lattice as it is at 0 K, whether or not that survives to this temperature.", "The force constants were fitted to the forces in 78 randomly displaced supercells, with Born charges found by perturbation theory with PBEsol+U, on the crystal as relaxed in that, with a U of 3.32 eV on Co.", "The forces are those of the ferromagnetic state that was calculated, at 0 K. Heat that the spins carry is left out, and so is their scattering of phonons. That scattering would lower the lattice's part, above all where the spins are disordered. In our test at 300 K, MnF₂, MnO and MnTe, and NiO and Fe₂O₃ with a U, came out at 0.7 to 1.4 times their measured conductivities, but Cr₂O₃ at 3.4 times.", "The strongest bonds set the cubic forces' share, which says little of a loosely held atom.", "The carriers' medians are weighted by the heat that each mode carries, and that of the free path needn't be the product of the other two. These medians follow whichever modes still carry the heat, so more scattering can raise them.", "Branches are counted from the lowest at each wavevector.", "The phonons' mesh has 405 wavevectors, and a listed mode's share of the heat is that of all its equivalent wavevectors together. The modes nearest Γ also stand for the longer waves that the mesh misses, so their shares, and those of the lowest frequencies, depend on the mesh. The four-phonon rates are sampled at random, so the lifetime and share of a mode that is scattered mostly that way can be far off.", "Tunnelling between branches is in the conductivity, and is left out of the shares of the heat and of the medians.", "The heat capacity and the diffusivity too are the vibrations' alone.", "Wavevectors q are in the reciprocal axes of the conventional cell.", "The remaining notes are on the crystal's structure and ground state.", "In our tests on five chlorides and bromides, the gap in r²SCAN with a U was up to 1.5 eV too narrow. We have tested no fluoride, whose gap may be several eV too narrow.", "r²SCAN+U can choose the wrong magnetic order, or give one to a crystal that really has none."], "caution": "Some of these results are doubtful; see the notes after them.", "structure": {"cell": {"a": 5.545, "c": 9.928}, "sites": [["Ag", "2b", 0, 0, 0], ["Co", "2c", "1/3", "2/3", 0.25], ["In", "2d", "2/3", "1/3", 0.25], ["F", "12i", 0.0051, 0.3668, 0.1417]], "relaxed_in": "r²SCAN+U (U = 2.3 eV on Co)", "starting_structure": "a calculated one from the Alexandria database"}, "values": {"conductivity_W_per_m_K": 1.4, "conductivity_by_axis_W_per_m_K": {"a": 1.6, "b": 1.6, "c": 0.91}, "isotopically_pure_conductivity_W_per_m_K": 1.4, "conductivity_in_100_nm_grains_W_per_m_K": 1.2, "conductivity_by_axis_within_one_100_nm_grain_W_per_m_K": {"a": 1.4, "b": 1.4, "c": 0.83}, "frequency_below_which_heat_is_carried_in_100_nm_grains_cm-1": {"50%": 44, "90%": 189}, "percent_of_heat_by_the_lowest_three_branches_in_100_nm_grains": 52, "lattice_thermal_diffusivity_mm2_per_s": 0.56, "isochoric_heat_capacity_MJ_per_m3_K": 2.47, "heat_carriers": {"median_free_path_nm": 6.7, "median_speed_km_per_s": 1.5, "median_lifetime_ps": 3.9, "percent_of_heat_capacity_that_carries_half_the_heat": 1.4}, "frequency_below_which_heat_is_carried_cm-1": {"50%": 40, "90%": 172}, "percent_of_heat_by_frequency_cm-1": {"0 to 50": 63, "50 to 100": 18, "100 to 150": 7, "150 to 200": 4, "200 to 250": 1, "250 to 300": 1, "300 to 350": 1, "350 to 400": 2, "over 400": 3}, "percent_of_heat_by_branch": {"1": 15, "2": 21, "3": 21, "4": 7, "5": 5, "6": 4, "7 to 54": 26}, "modes_that_carry_the_most_heat": [{"branch": 3, "at": "q = (1/9, 0, 0)", "equivalent_wavevectors": 6, "frequency_cm-1": 35, "speed_km_per_s": 4.5, "lifetime_ps": 9.7, "percent_of_heat": 7.9}, {"branch": 2, "at": "q = (1/9, 0, 1/5)", "equivalent_wavevectors": 12, "frequency_cm-1": 19, "speed_km_per_s": 2.0, "lifetime_ps": 17, "percent_of_heat": 4.8}, {"branch": 3, "at": "q = (1/9, 0, 1/5)", "equivalent_wavevectors": 12, "frequency_cm-1": 40, "speed_km_per_s": 3.5, "lifetime_ps": 5.3, "percent_of_heat": 4.5}, {"branch": 2, "at": "q = (1/9, 0, 0)", "equivalent_wavevectors": 6, "frequency_cm-1": 16, "speed_km_per_s": 2.1, "lifetime_ps": 21, "percent_of_heat": 3.9}, {"branch": 1, "at": "q = (1/9, 0, 1/5)", "equivalent_wavevectors": 12, "frequency_cm-1": 16, "speed_km_per_s": 1.6, "lifetime_ps": 20, "percent_of_heat": 3.3}, {"branch": 1, "at": "q = (1/9, 0, 0)", "equivalent_wavevectors": 6, "frequency_cm-1": 11, "speed_km_per_s": 1.4, "lifetime_ps": 34, "percent_of_heat": 2.6}, {"branch": 2, "at": "q = (1/9, 1/9, 0)", "equivalent_wavevectors": 6, "frequency_cm-1": 26, "speed_km_per_s": 2.0, "lifetime_ps": 17, "percent_of_heat": 2.0}, {"branch": 2, "at": "q = (2/9, −1/9, 1/5)", "equivalent_wavevectors": 6, "frequency_cm-1": 25, "speed_km_per_s": 1.7, "lifetime_ps": 23, "percent_of_heat": 2.0}], "heat_capacity_weighted_anharmonic_linewidth_percent_of_frequency": 5.0, "cubic_forces_at_classical_thermal_displacements_percent_of_harmonic": 23, "four_phonon_percent_of_heat_carrying_phonons_scattering": 17, "tunnelling_percent_of_conductivity": 25}, "ground_state": {"method": "r²SCAN+U", "program": "dft", "energy_above_hull_meV_per_atom": 43, "magnetic_order": "ferromagnetic", "kind_of_order_is_decided_in_this_method": false}, "notes_on_the_results": {"notes": ["The conductivity would be 16% higher without four-phonon scattering, and unchanged in the relaxation-time approximation.", "Our own correction for the longest sound waves, which phono3py's mesh samples poorly, gives 10% of the conductivity.", "The grains' walls are taken to scatter every phonon. The conductivity in grains includes 0.35 W/(m K) of tunnelling, which was calculated again with the walls' scattering added to the modes' widths. The values by axis within one grain include tunnelling.", "Tunnelling isn't calculated again for the mean values without four-phonon scattering and with one isotope of each element, but is held at 0.35 W/(m K).", "By the fitted force constants, the lowest optical mode at Γ is 47 cm⁻¹, moving the atoms mostly perpendicular to c, with 41% of its kinetic energy on In, 39% on F and 20% on Co; and the lowest mode of the waves that double the cell, at A, is 28 cm⁻¹, moving the atoms mostly perpendicular to c, with 31% of its kinetic energy on In, 31% on F, 23% on Ag and 16% on Co. Under 40 cm⁻¹ the fit can be off by tens of cm⁻¹, and can hide a weak instability. A mode can be low because its atoms are heavy, so these shares needn't show which atom is held most loosely.", "At 300 K its phonons are strongly damped. Heat then also shifts their frequencies, which is left out, and can change the value by a third or more.", "A separate calculation of its harmonic spectrum, by frozen waves, found no imaginary mode at its own wavevectors.", "The remaining notes are on the crystal's structure and ground state.", "The magnetic order is undecided, since the lowest states are too close to rank with confidence."]}, "run_times": {"this_property": ["Drawing of randomly displaced supercells: 2 s on 4 vCPUs (AMD EPYC).", "r²SCAN+U single point, 82 runs (spin-polarised): from 16 s (54 atoms, 6 k-points) to 3.0 min (90 atoms, 2×2×2 k-mesh) on 16 vCPUs, summing to 95 min.", "PBEsol+U single point, 5 runs (18 atoms, spin-polarised): from 17 s (32 k-points, light settings) to 70 s (196 k-points) on 4 vCPUs (Intel Xeon), summing to 2.6 min.", "PBEsol+U search for the lowest filling of the orbitals, 2 runs (18 atoms, 12 k-points, spin-polarised, light settings): 9 s to 1.9 min each on 4 vCPUs (Intel Xeon).", "PBEsol+U relaxation (18 atoms, 48 k-points, spin-polarised, 6 steps): 13 s on 16 vCPUs (Intel Xeon).", "PBEsol+U single point with band energies, 2 runs (18 atoms, 196 k-points, spin-polarised): 23 s (bands at 27 k-points) and 33 s (bands at 35 k-points) on 16 vCPUs (Intel Xeon).", "PBEsol+U DFPT permittivity and Born charges with their ground state (18 atoms, 108 k-points, 144-point k-mesh for the field's response in a reduced basis, spin-polarised): 4.5 min on 16 vCPUs (Intel Xeon).", "phono3py and FourPhonon, phonon Boltzmann transport with three-phonon scattering and randomly sampled four-phonon processes, after a fit of force constants to given forces (18 atoms, 405 three-phonon q-points): 4.1 min on 16 vCPUs (Intel Xeon).", "Together these used 28 vCPU-hours."]}}